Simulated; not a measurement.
{"formula": "Yb4Mn2Sn5", "space_group": "C2/m", "property": "Mössbauer parameters", "of": {"nucleus": "119Sn"}, "method": {"name": "r²SCAN", "program": "dft", "known_error": "In our tests its isomer shifts missed 27 measured ones by 0.12 mm/s on average, and its splittings were typically a quarter off, and too large for tin(II)."}, "notes": ["The parameters are for atoms at rest. Velocities are for the γ ray of 23.87 keV. The splitting has the sign of eQVzz, for the excited level's tabulated quadrupole moment Q of −132 mb (Stone, IAEA, INDC(NDS)-0833, 2021). A site's number counts its element's sites in the structure's order.", "The hyperfine field rests on the calculated magnetic order, leaves out its orbital and dipolar parts, and isn't given as a value. At Sb in Pd₂MnSb it was 15% too large (Phys. Rev. C 13, OSTI 7362589).", "The isomer shift is against CaSnO₃ or SnO₂, from the density at the nucleus by a straight line that is fitted to the measured shifts of 27 sites. How well it ranks similar crystals hasn't been tested.", "Spin–orbit coupling is left out, which can move the gradients at and beside Yb and Sn. In our tests it moved some heavy elements' by next to nothing, and Bi's in Bi₂Se₃ by over half.", "The gradients are those of the magnetic state, whose order, uneven filling of the orbitals or slight distortion can give a site a gradient or an asymmetry that the structure's symmetry forbids.", "Where the asymmetry is near 1, the signs and Vzz's axis say little.", "The remaining notes are on the crystal's structure and ground state.", "r²SCAN binds trivalent Yb too weakly, by about 0.6 eV for each Yb atom beyond its usual error, and divalent YbCl₂ by 0.4, in our tests against measurement. It also puts Yb's filled 4f levels too high, which narrows the gap of a compound of divalent Yb or closes it.", "r²SCAN can give a metal moments that are too large, or that the real one lacks, and can choose the wrong order."], "caution": "The crystal's structure or ground state is in some doubt; see the notes after the results.", "values": {"sites": {"Sn1": {"isomer_shift_mm_per_s": 2.19, "quadrupole_splitting_mm_per_s": 1.86, "Vzz_1e21_V_per_m2": -22.4, "asymmetry": 0.1, "Vzz_axis": "along b", "contact_hyperfine_field_T": null}, "Sn2": {"isomer_shift_mm_per_s": 1.91, "quadrupole_splitting_mm_per_s": 1.27, "Vzz_1e21_V_per_m2": -13.8, "asymmetry": 0.81, "Vzz_axis": "along b", "contact_hyperfine_field_T": null}, "Sn3": {"isomer_shift_mm_per_s": 1.81, "quadrupole_splitting_mm_per_s": -1.22, "Vzz_1e21_V_per_m2": 14.7, "asymmetry": 0.07, "Vzz_axis": "at 58° to its shortest bond (to Mn)", "contact_hyperfine_field_T": null}}, "mean_isomer_shift_mm_per_s": 1.93}, "structure": {"cell": {"a": 16.74, "b": 4.538, "c": 7.612, "beta": 105.87}, "sites": [["Yb", "4i", 0.352, 0, 0.0677], ["Yb", "4i", 0.423, 0, 0.6432], ["Mn", "4i", 0.2245, 0, 0.6064], ["Sn", "2a", 0, 0, 0], ["Sn", "4i", 0.0685, 0, 0.6577], ["Sn", "4i", 0.1941, 0, 0.2317]], "relaxed_in": "r²SCAN", "starting_structure": "a calculated one from the Materials Project"}, "ground_state": {"method": "r²SCAN", "program": "dft", "energy_above_hull_meV_per_atom": 0, "magnetic_order": "antiferromagnetic"}, "notes_on_the_results": {"notes": ["At Sn1 the calculation gives a contact hyperfine field of zero.", "At Sn2 the calculation gives a contact hyperfine field of size 0.6 T.", "At Sn3 the calculation gives a contact hyperfine field of size 2.8 T.", "By Löwdin's projections, Sn1's valence shell holds 1.32 s and 2.59 p electrons, of which the p orbital along the axis of Vzz holds 1.09 electrons, and the two across it 0.75 each on average; Sn2's valence shell holds 1.24 s and 2.99 p electrons, of which the p orbital along the axis of Vzz holds 1.13 electrons, and the two across it 0.93 each on average; Sn3's valence shell holds 1.29 s and 3.30 p electrons, of which the p orbital along the axis of Vzz holds 0.98 electrons, and the two across it 1.16 each on average. These counts move charge from anions to cations, so they compare only between sites with like neighbours, and to about 0.03 electron. In our tests such counts followed large changes of a gradient, but not always those of about 10%. In a few test crystals an s electron was worth about +3.6 mm/s of shift, and a p electron −0.4.", "The remaining notes are on the crystal's structure and ground state.", "Spin–orbit coupling takes the ground state's density of states at the Fermi level from 0.72 to 2.74 per eV per atom. So large a change may come from a sharp peak, and is then unreliable."]}, "run_times": {"this_property": ["r²SCAN single point with electric field gradients, 2 runs (11 atoms, spin-polarised): 4.0 min (405 k-points) and 7.5 min (756 k-points) on 16 vCPUs (AMD EPYC).", "r²SCAN single point (11 atoms, 405 k-points, spin-polarised): 5.6 min on 16 vCPUs (AMD EPYC).", "Together these used 4.5 vCPU-hours."]}}